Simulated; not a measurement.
{"formula": "GaAs", "crystal": "GaAs", "space_group": "F-43m", "property": "how much a point defect lowers the lattice thermal conductivity", "of": {"defect": "O on As's site", "site": "4c (0.25, 0.25, 0.25)", "charge": 1, "unpaired_electrons": 0, "guest's_distance_from_that_site_in_r²SCAN_Å": 0.49, "masses_amu": {"O": 16.0, "As": 74.9}, "1e20_per_cm3_as_percent_of_the_atoms": 0.23}, "series": ["Defects on As's site in GaAs, at a charge of +1, as scatterers of heat", "O on As's site in GaAs, at each charge, as a scatterer of heat", "O on As's site in different crystals, at a charge of +1, as a scatterer of heat"], "method": {"programs": "VASP 6.6.1 for the forces, phono3py 4.13 for three-phonon scattering and the Boltzmann equation, FourPhonon 1.3 for four-phonon scattering, and our own scripts for the sum over the three lowest branches, isotope scattering (by Tamura's formula), relaxations, force constants and T-matrix", "steps": ["The defect's spin and starting structure were taken from a separate search of ours in VASP, among several structures. By that search's energies in r²SCAN, set against HSE06's band edges, this is its stable charge for Fermi levels from 0 to 0.87 eV above the valence-band top, in a gap of 1.36 eV.", "It was relaxed in r²SCAN in supercells of 64 and 216 sites, and from r²SCAN's structure in HSE06 and in PBEsol in 64, each at that method's own lattice constants, in a uniform background charge. Since one k-point can distort a defect in the small supercell, r²SCAN relaxed it there with 4 symmetric ones, and the force that one alone then leaves was taken out of the other two methods' relaxations. Its distances and stretching constants are given for the large supercell in r²SCAN, and for the small one in the other two.", "In each of those, force constants were calculated for the guest and its first neighbours, and for any far-moved or spin-bearing atoms and their neighbours, by moves of ±0.02 Å, with symmetry used for equivalent atoms. In r²SCAN's small supercell that was done for the nearest 17 atoms, out to about the second neighbours, and every method takes the outer ones' part from there. HSE06 and PBEsol take the change from the small supercell to the large one from r²SCAN. Further out, to about 11 Å, the change in the force constants comes from the defect's strain and the pure crystal's third-order constants.", "Each phonon's rate of scattering is the T-matrix's, which holds to all orders for one defect in an endless crystal (after Mingo and others, 2010). It's averaged over the defect's orientations, multiplied by the concentration, and added to the phonon's other rates. A rate that is given for a frequency is a weighted mean over the phonons within about 12% of it, each scaled to it as the fourth power (or within about 20% and as the square, for the pure crystal's). So near a sharp resonance it can be far from the rate at that very frequency. Mass and bonds interfere, so their separate parts don't add up to the whole. A resonance here is a frequency at which one scattering channel's phase shift rises through an odd multiple of π/2, where that channel scatters as strongly as it can. It may be sharp or very broad, and is counted only if the shift goes on by at least 0.1π before it falls back. The shifts are found with the crystal's spectrum smoothed over about 0.2% of its highest frequency, so a resonance that needs a sharper feature of that spectrum, such as a flat band's edge, isn't counted. In 200 tests on coarser grids of frequencies and wavevectors, 96% gave the same result within 3%. In the others the lowest resonance moved by up to 60%, or was found on only one grid.", "The pure crystal was relaxed in each method, at 0 K and with no thermal expansion. HSE06's was relaxed in r²SCAN with the hybrid's change in the forces and stress added, as found in a supercell of 64 atoms.", "Its harmonic force constants come from moving each atom by ±0.02 Å, in r²SCAN in a supercell of 216 atoms. HSE06's and PBEsol's are those, plus the method's own difference from r²SCAN in 64 atoms. Each supercell has one k-point, away from Γ, and a cutoff of 420 eV. The host's Ga has its d shell in the PAW core. The dipoles' long-range part has VASP's Born charges in PBEsol, and the electronic permittivity in r²SCAN from our DFT code. It's multiplied by 1.01 in HSE06 and 0.88 in PBEsol, as fitted to their distant force constants.", "Its third- and fourth-order constants were fitted to the forces in small, randomly shaken supercells, in r²SCAN and in PBEsol. HSE06 has no fit of its own. It takes r²SCAN's, with the third order multiplied by 1.03, the ratio of the two methods' cubic forces in one shaken supercell.", "The conductivity is the lattice's alone, with three-phonon, four-phonon and natural isotope scattering, and is a mean over directions unless one is named. Relaxation times were summed over a mesh of 29,791 wavevectors, except in the three lowest branches, which our own script summed over 6,000 distinct ones that crowd towards Γ. There the three- and four-phonon rates are interpolated, with the three-phonon ones near Γ calculated on meshes two and four times as fine. For longer waves than were calculated, both are taken to fall as the square of the frequency. What the full solution of the Boltzmann equation adds to the relaxation times' result was taken from a mesh of 9,261 wavevectors, and the tunnelling between branches was added."], "known_error": "This method missed our pass mark against measurements at 300 K. For 11 impurities that give few free carriers, r²SCAN's added thermal resistivity is typically off by a factor of 1.6, either way, where the mark was 1.5. The worst three are off by 2.5 to 3, and the conductivity itself typically by 22%. Of 21 pairs of their samples that differ clearly, 15 are in the right order. A twelfth impurity gave no result. It's much worse for dopants that give free carriers. For five in Si, 3C-SiC and GaN, the measured added resistivity is typically four times r²SCAN's, and can be far more, probably because the carriers' own scattering is left out. So these values aren't those of a crystal with that many free carriers. The change in the force constants is cut off beyond the nearest atoms, in every method alike. Against r²SCAN's own forces for a frozen sound wave, on ten dopants, that put the bonds' part of the scattering off by about 10% in the middle of the acoustic band, and by a typical factor of 1.5 (2.7 at worst) at the lowest frequencies tested, either way. Against published calculations of 12 defects, r²SCAN's added resistivity is within 40% for nine. For three shallow dopants it's about two to four times smaller than theirs, which we haven't explained."}, "results": {"r²SCAN": {"mean_conductivity_at_300_K_without_free_carriers_W_per_m_K": {"pure": 43.2, "1e17 per cm³": 43.1, "1e18 per cm³": 42.4, "1e19 per cm³": 37.5, "1e20 per cm³": 22.2, "1e21 per cm³": 9.03}, "defects_per_cm3_that_lower_it_by": {"a tenth": 7.1e+18, "half": 1.1e+20}, "with_1e20_defects_per_cm3": {"fall_at_300_K_percent": 49, "added_thermal_resistivity_at_300_K_m_K_per_kW": 22, "conductivity_at_300_K_with_part_of_the_scattering_W_per_m_K": {"the change of mass alone": 37.2, "the change of the bonds alone": 21.4}, "other_conductivities_W_per_m_K": {"at 200 K": {"pure": 70.5, "with_defects": 30.2}, "at 400 K": {"pure": 30.7, "with_defects": 17.8}, "at 600 K": {"pure": 19.0, "with_defects": 12.8}, "with boundaries that limit free paths to 20 nm, at 300 K": {"pure": 7.19, "with_defects": 5.29}, "with boundaries that limit free paths to 100 nm, at 300 K": {"pure": 16.6, "with_defects": 9.66}, "with boundaries that limit free paths to 1000 nm, at 300 K": {"pure": 31.2, "with_defects": 15.2}}, "below_which_half_of_the_heat_is_carried_by_relaxation_times_at_300_K": {"frequency_THz": {"pure": 1.8}, "free_path_nm": {"pure": 190}}, "mean_scattering_rates_of_phonons_at_300_K_per_ns": {"0.5 THz": {"by_the_defects": 0.09, "by_their_mass_alone": 0.0076, "by_their_bonds_alone": 0.085, "in_the_pure_crystal": 2.2}, "1 THz": {"by_the_defects": 2.0, "by_their_mass_alone": 0.13, "by_their_bonds_alone": 2.1, "in_the_pure_crystal": 4.8}, "1.5 THz": {"by_the_defects": 22, "by_their_mass_alone": 0.75, "by_their_bonds_alone": 33, "in_the_pure_crystal": 9.0}, "2 THz": {"by_the_defects": 50, "by_their_mass_alone": 3.9, "by_their_bonds_alone": 48, "in_the_pure_crystal": 30}, "3 THz": {"by_the_defects": 75, "by_their_mass_alone": 19, "by_their_bonds_alone": 71, "in_the_pure_crystal": 49}, "4 THz": {"by_the_defects": 11, "by_their_mass_alone": 6.5, "by_their_bonds_alone": 37, "in_the_pure_crystal": 85}}}, "lowest_resonance": {"frequency_THz": 3.5}, "the_guest's_neighbours": [{"to": "3 Ga", "distance_Å": 2.02, "stretching_constant_eV_per_Å2": 3.5}, {"to": "1 Ga", "distance_Å": 3.4, "stretching_constant_eV_per_Å2": -0.7}], "As's_neighbours_in_the_pure_crystal": [{"to": "4 Ga", "distance_Å": 2.46, "stretching_constant_eV_per_Å2": 5.9}], "principal_stiffnesses_against_moving_that_atom_alone_eV_per_Å2": {"O": [3.8, 9.7, 9.7], "As in the pure crystal": [11.4, 11.4, 11.4]}}, "HSE06": {"mean_conductivity_at_300_K_without_free_carriers_W_per_m_K": {"pure": 46.9, "1e17 per cm³": 46.8, "1e18 per cm³": 46.1, "1e19 per cm³": 40.8, "1e20 per cm³": 24.2, "1e21 per cm³": 9.87}, "defects_per_cm3_that_lower_it_by": {"a tenth": 7.1e+18, "half": 1.1e+20}, "with_1e20_defects_per_cm3": {"fall_at_300_K_percent": 48, "added_thermal_resistivity_at_300_K_m_K_per_kW": 20, "conductivity_at_300_K_with_part_of_the_scattering_W_per_m_K": {"the change of mass alone": 40.3, "the change of the bonds alone": 23.4}, "other_conductivities_W_per_m_K": {"at 200 K": {"pure": 76.5, "with_defects": 32.9}, "at 400 K": {"pure": 33.4, "with_defects": 19.4}, "at 600 K": {"pure": 20.8, "with_defects": 13.9}, "with boundaries that limit free paths to 20 nm, at 300 K": {"pure": 7.42, "with_defects": 5.43}, "with boundaries that limit free paths to 100 nm, at 300 K": {"pure": 17.3, "with_defects": 10.0}, "with boundaries that limit free paths to 1000 nm, at 300 K": {"pure": 33.3, "with_defects": 16.2}}, "below_which_half_of_the_heat_is_carried_by_relaxation_times_at_300_K": {"frequency_THz": {"pure": 1.8}, "free_path_nm": {"pure": 220}}, "mean_scattering_rates_of_phonons_at_300_K_per_ns": {"0.5 THz": {"by_the_defects": 0.076, "by_their_mass_alone": 0.0072, "by_their_bonds_alone": 0.07, "in_the_pure_crystal": 1.9}, "1 THz": {"by_the_defects": 1.6, "by_their_mass_alone": 0.12, "by_their_bonds_alone": 1.6, "in_the_pure_crystal": 4.4}, "1.5 THz": {"by_the_defects": 16, "by_their_mass_alone": 0.7, "by_their_bonds_alone": 21, "in_the_pure_crystal": 7.9}, "2 THz": {"by_the_defects": 50, "by_their_mass_alone": 3.6, "by_their_bonds_alone": 52, "in_the_pure_crystal": 27}, "3 THz": {"by_the_defects": 79, "by_their_mass_alone": 20, "by_their_bonds_alone": 76, "in_the_pure_crystal": 50}, "4 THz": {"by_the_defects": 11, "by_their_mass_alone": 6.6, "by_their_bonds_alone": 48, "in_the_pure_crystal": 70}}}, "lowest_resonance": {"frequency_THz": 3.6}, "the_guest's_neighbours": [{"to": "3 Ga", "distance_Å": 2.02, "stretching_constant_eV_per_Å2": 3.5}, {"to": "1 Ga", "distance_Å": 3.47, "stretching_constant_eV_per_Å2": -0.6}], "As's_neighbours_in_the_pure_crystal": [{"to": "4 Ga", "distance_Å": 2.45, "stretching_constant_eV_per_Å2": 6.1}], "principal_stiffnesses_against_moving_that_atom_alone_eV_per_Å2": {"O": [4.1, 10.3, 10.3], "As in the pure crystal": [11.9, 11.9, 11.9]}}, "PBEsol": {"mean_conductivity_at_300_K_without_free_carriers_W_per_m_K": {"pure": 36.9, "1e17 per cm³": 36.8, "1e18 per cm³": 36.0, "1e19 per cm³": 31.0, "1e20 per cm³": 18.5, "1e21 per cm³": 7.77}, "defects_per_cm3_that_lower_it_by": {"a tenth": 5.2e+18, "half": 1e+20}, "with_1e20_defects_per_cm3": {"fall_at_300_K_percent": 50, "added_thermal_resistivity_at_300_K_m_K_per_kW": 27, "conductivity_at_300_K_with_part_of_the_scattering_W_per_m_K": {"the change of mass alone": 32.7, "the change of the bonds alone": 18.2}, "other_conductivities_W_per_m_K": {"at 200 K": {"pure": 61.0, "with_defects": 25.4}, "at 400 K": {"pure": 26.2, "with_defects": 14.7}, "at 600 K": {"pure": 16.1, "with_defects": 10.5}, "with boundaries that limit free paths to 20 nm, at 300 K": {"pure": 6.14, "with_defects": 4.57}, "with boundaries that limit free paths to 100 nm, at 300 K": {"pure": 13.6, "with_defects": 8.01}, "with boundaries that limit free paths to 1000 nm, at 300 K": {"pure": 25.8, "with_defects": 12.2}}, "below_which_half_of_the_heat_is_carried_by_relaxation_times_at_300_K": {"frequency_THz": {"pure": 1.6}, "free_path_nm": {"pure": 250}}, "mean_scattering_rates_of_phonons_at_300_K_per_ns": {"0.5 THz": {"by_the_defects": 0.15, "by_their_mass_alone": 0.0093, "by_their_bonds_alone": 0.14, "in_the_pure_crystal": 1.9}, "1 THz": {"by_the_defects": 4.2, "by_their_mass_alone": 0.16, "by_their_bonds_alone": 4.8, "in_the_pure_crystal": 5.0}, "1.5 THz": {"by_the_defects": 52, "by_their_mass_alone": 1.1, "by_their_bonds_alone": 63, "in_the_pure_crystal": 11}, "2 THz": {"by_the_defects": 49, "by_their_mass_alone": 5.6, "by_their_bonds_alone": 45, "in_the_pure_crystal": 44}, "3 THz": {"by_the_defects": 66, "by_their_mass_alone": 23, "by_their_bonds_alone": 66, "in_the_pure_crystal": 70}, "4 THz": {"by_the_defects": 24, "by_their_mass_alone": 6.6, "by_their_bonds_alone": 18, "in_the_pure_crystal": 130}}}, "lowest_resonance": {"frequency_THz": 3.2}, "the_guest's_neighbours": [{"to": "3 Ga", "distance_Å": 2.03, "stretching_constant_eV_per_Å2": 3.9}, {"to": "1 Ga", "distance_Å": 3.4, "stretching_constant_eV_per_Å2": -0.6}], "As's_neighbours_in_the_pure_crystal": [{"to": "4 Ga", "distance_Å": 2.46, "stretching_constant_eV_per_Å2": 5.9}], "principal_stiffnesses_against_moving_that_atom_alone_eV_per_Å2": {"O": [3.3, 9.8, 9.8], "As in the pure crystal": [10.9, 10.9, 10.9]}}}, "agreement": "At 300 K, 1e20 of these defects per cm³ lower the mean conductivity by 49% in r²SCAN, 48% in HSE06 and 50% in PBEsol. So the methods roughly agree on the added resistivity, whose largest value is 1.34 times the smallest. Beside that of the As that it replaces, the guest's mean stiffness is 32% lower in r²SCAN, 31% lower in HSE06 and 30% lower in PBEsol. In every method the change of the bonds alone scatters more than that of mass. The lowest resonance is at 3.5 THz in r²SCAN, 3.6 THz in HSE06 and 3.2 THz in PBEsol.", "structure": {"host": {"cell_in_Å": {"r²SCAN": {"a": 5.672}, "HSE06": {"a": 5.667}, "PBEsol": {"a": 5.683}}, "sites_in_r²SCAN": [["Ga", "4a", 0.0, 0.0, 0.0], ["As", "4c", 0.25, 0.25, 0.25]], "starting_structure": "a measured one from the Crystallography Open Database"}, "the_guest's_place_in_r²SCAN_as_fractions_of_the_cell": [0.3, 0.201, 0.2], "nearby_atoms_in_r²SCAN_in_Å_from_the_guest_with_x_along_a_and_y_in_the_plane_of_a_and_b": [["O", 0.0, 0.0, 0.0], ["Ga", -1.42, -1.02, -1.02], ["Ga", 1.02, 1.41, -1.02], ["Ga", 1.02, -1.02, 1.42], ["Ga", -1.97, 1.96, 1.97], ["As", 2.54, 0.24, -2.54], ["As", 2.54, -2.55, 0.24], ["As", -0.24, -2.55, -2.54], ["As", 2.46, 3.01, 0.28], ["As", -3.01, 0.28, -2.46], ["As", -0.28, 3.01, -2.46], ["As", 2.46, 0.28, 3.01], ["As", -3.01, -2.46, 0.28], ["As", -0.28, -2.46, 3.01], ["Ga", 4.0, -1.16, -1.16], ["Ga", 1.16, -1.16, -4.0], ["Ga", 1.16, -4.0, -1.16]]}, "notes": {"on all the methods": ["These values are for this defect alone, spread at random, with no clusters or precipitates. The higher concentrations may be far more than the crystal can dissolve.", "A charged defect comes with free carriers or with other defects that balance its charge, and their own scattering is left out, as is any heat that carriers conduct. For a shallow dopant, the free carriers can scatter more than the dopant does.", "The charge's pull on the ions is included only within the supercell. In 16 tests in r²SCAN, carrying it on to 11 Å by Coulomb's law typically raised the added resistivity by about 10% (from −4 to +21%), so it's probably a little low here, unless other charges screen that pull. The rates at the lowest frequencies typically rose by half, and at most nearly threefold, while some others fell. In 56 more tests it moved the lowest resonance by over 10% in about a tenth, and at most by a factor of two.", "Spin–orbit coupling is left out.", "In r²SCAN, the added resistivity at 1e20 per cm³ changes by 1.1% without the finest mesh of wavevectors, by relaxation times, and by 0.75% if the second neighbours' own force constants come from the strain alone.", "The pure crystal's own force constants and scattering rates were calculated once beforehand, in 113 core-hours, which the runs below leave out.", "VASP prints its BRMIX warning once in a charged cell's first, rough run, since that starts from neutral atoms' density. That one is harmless."]}, "run_times": ["r²SCAN relaxation in VASP, 2 runs (64 to 216 atoms): 741 to 1,019 s each on 32 vCPUs (AMD EPYC).", "r²SCAN relaxation in VASP (64 atoms): 81 s on 16 vCPUs (AMD EPYC).", "r²SCAN force constants in VASP (64 atoms): 1,384 s on 16 vCPUs (Intel Xeon).", "the change in the force constants, and the supercell's stability, 4 runs: 1 to 2 s each on 4 vCPUs (AMD EPYC, Intel Xeon).", "r²SCAN force constants in VASP, 4 runs (216 atoms): 1,032 to 2,067 s each on 32 vCPUs (AMD EPYC, Intel Xeon).", "the T-matrix, and the Boltzmann equation in phono3py, 3 runs: 291 to 317 s each on 16 vCPUs (Intel Xeon).", "the scattering's phase shifts, for any resonances, 3 runs: 84 to 110 s each on 16 vCPUs (Intel Xeon).", "HSE06 relaxation in VASP (64 atoms): 478 s on 16 vCPUs (AMD EPYC).", "HSE06 force constants in VASP (64 atoms): 2,576 s on 16 vCPUs (AMD EPYC).", "PBEsol relaxation in VASP (64 atoms): 93 s on 16 vCPUs (AMD EPYC).", "PBEsol force constants in VASP (64 atoms): 295 s on 16 vCPUs (Intel Xeon)."]}